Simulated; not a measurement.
{"formula": "MgRh2Si2", "space_group": "I4/mmm", "property": "orbital make-up of the electronic states", "method": {"name": "r²SCAN, with Löwdin's projections of the states", "program": "our DFT code", "known_error": "In our tests on 61 crystals, our DFT code and VASP agreed within 0.05 eV on a centre and 1 point on a share nine times in ten, but another choice of orbitals often changes a share by 10 to 60% of itself, and typically moves a centre by 0.1 eV, or by 0.3 for an early metal's d and 0.7 for a metal's p."}, "notes": ["Our DFT code projects the states on free atoms' orbitals, made orthogonal by Löwdin's method, and our own script averages over energy, so counts and shares are approximate.", "A shell's centre is the mean energy of the middle 80% of its filled states, over all its element's atoms, and its marks are the means around their 10% and 90% points. Its count includes its share of the bonds, so a formally empty shell has one too.", "Energies are from the Fermi level, and states are counted down to −12 eV, or −17 for Si 3p. A shell may have gaps between its marks, so its centre is a mean and needn't be a level. Weight in a distant band can pull a mark far out, and the centre too.", "Densities of states are of both spins, and are converged to about 5%, except beside narrow peaks and in dips. Those at the Fermi level are averaged over about 0.1 eV, so beside a steep edge they take in its tail.", "The rest of the states lies in shells that aren't named, such as most elements' outer s, or in no orbital, as between the atoms. Most metals' empty p shells aren't projected on, so their neighbours' counts and shares take in part of that weight."], "structure": {"cell": {"a": 4.02, "c": 9.619}, "sites": [["Mg", "2a", 0, 0, 0], ["Rh", "4d", 0, 0.5, 0.25], ["Si", "4e", 0, 0, 0.3781]], "relaxed_in": "r²SCAN", "starting_structure": "a calculated one from the Alexandria database"}, "values": {"filled_shells": {"Rh 4d": {"electrons_per_atom": 8.5, "centre_eV": -3.5, "lower_mark_eV": -5.9, "upper_mark_eV": -1.7}, "Si 3p": {"electrons_per_atom": 3.0, "centre_eV": -4.35, "lower_mark_eV": -7.2, "upper_mark_eV": -1.4}}, "states_at_the_fermi_level_per_eV_per_atom": 0.35, "mean_states_per_eV_per_atom_in_ranges_from_the_fermi_level": {"−1.5 to 0 eV": 0.3, "−0.3 to 0 eV": 0.35, "0 to 0.3 eV": 0.43, "0 to 1.5 eV": 0.36}, "shares_at_the_fermi_level_percent": {"Rh 4d": 41, "Si 3p": 32, "the rest": 27}, "states_at_the_fermi_level_per_eV_per_atom_of_its_element": {"Rh 4d": 0.36, "Si 3p": 0.28}}, "ground_state": {"method": "r²SCAN", "program": "our DFT code", "energy_above_hull_meV_per_atom": 33, "magnetic_order": "none"}, "notes_on_the_results": {"notes": ["Within 1.5 eV of the Fermi level the density of states, per eV and atom and averaged over about 0.1 eV, is highest (0.50) at +0.30 eV. Within 1.5 eV of the Fermi level it is lowest (0.18) at −1.15 eV."]}, "run_times": {"this_property": ["Our DFT code, r²SCAN single point with density of states (5 atoms, 10×10×10 k-mesh, 18×18×18 k-mesh for the density of states): 32 s on 4 vCPUs (AMD EPYC)."]}}